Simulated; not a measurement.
{"formula": "AgRuO4", "space_group": "P-1", "property": "altermagnetism and spin splitting", "method": {"name": "r²SCAN", "program": "dft", "known_error": "Its classing of a given order agreed with a second analysis for all 137 antiferromagnets in our tests, so it is as sure as the calculated order and structure."}, "notes": ["The remaining notes are on the crystal's structure and ground state.", "r²SCAN can choose the wrong magnetic order, or give one to a crystal that really has none."], "caution": "The crystal's structure or ground state is in some doubt; see the notes after the results.", "values": {"is_altermagnet": false, "largest_spin_moment_within_a_sphere_μB": 0.57}, "structure": {"cell": {"a": 4.906, "b": 5.379, "c": 6.427, "alpha": 68.25, "beta": 74.35, "gamma": 88.49}, "sites": [["Ag", "2i", 0.146, 0.3538, 0.296], ["Ru", "2i", 0.2961, 0.0986, 0.832], ["O", "2i", -0.0021, 0.1627, 0.0928], ["O", "2i", 0.1991, 0.3788, 0.6229], ["O", "2i", 0.4252, 0.7666, 0.0898], ["O", "2i", 0.4381, -0.0006, 0.4131]], "relaxed_in": "r²SCAN", "starting_structure": "a calculated one from the Alexandria database"}, "ground_state": {"method": "r²SCAN", "program": "dft", "energy_above_hull_meV_per_atom": 49, "magnetic_order": "antiferromagnetic"}, "notes_on_the_results": {"notes": ["In the calculated order, spins are opposed in all of the Ru–Ru pairs at 3.05 Å and in all at 3.21 Å. The real crystal's pattern can be another.", "It isn't an altermagnet, since an inversion takes one spin's atoms to the other's, which makes the two spins' bands the same at every k-point. None of the orders that were searched is one.", "The remaining notes are on the crystal's structure and ground state.", "Another structure of this formula, one from the Materials Project in space group I4_1/a, lies 32 meV per atom below the crystal.", "Without a U, the gap in r²SCAN of a compound with moments on an open d shell can be several times too narrow.", "The ground state leaves out spin–orbit coupling, which is strong on Ru, and can change or remove the moments, and with them the order and any gap."]}}